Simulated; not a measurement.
{"formula": "La3CoIn3Sn2", "space_group": "P-62m", "property": "Mössbauer parameters", "of": {"nucleus": "119Sn"}, "method": {"name": "r²SCAN", "program": "dft", "known_error": "In our tests its isomer shifts missed 27 measured ones by 0.12 mm/s on average, and its splittings were typically a quarter off, and too large for tin(II)."}, "notes": ["The parameters are for atoms at rest. Velocities are for the γ ray of 23.87 keV. The splitting has the sign of eQVzz, for the excited level's tabulated quadrupole moment Q of −132 mb (Stone, IAEA, INDC(NDS)-0833, 2021).", "The hyperfine field rests on the calculated magnetic order, leaves out its orbital and dipolar parts, and isn't given as a value. At Sb in Pd₂MnSb it was 15% too large (Phys. Rev. C 13, OSTI 7362589).", "The isomer shift is against CaSnO₃ or SnO₂, from the density at the nucleus by a straight line that is fitted to the measured shifts of 27 sites. How well it ranks similar crystals hasn't been tested.", "Spin–orbit coupling is left out, which can move the gradients at and beside In and Sn. In our tests it moved some heavy elements' by next to nothing, and Bi's in Bi₂Se₃ by over half.", "The gradients are those of the magnetic state, whose order, uneven filling of the orbitals or slight distortion can give a site a gradient or an asymmetry that the structure's symmetry forbids.", "The remaining notes are on the crystal's structure and ground state.", "r²SCAN puts the magnetic metals Cr, Fe and Co too low in energy beside many of their compounds, so one that has been made can seem unstable, most of all where that element is among its competing phases.", "r²SCAN can give a metal moments that are too large, or that the real one lacks, and can choose the wrong order."], "structure": {"cell": {"a": 7.798, "c": 4.567}, "sites": [["La", "3f", 0.3851, 0, 0], ["Co", "1a", 0, 0, 0], ["In", "3g", 0.7711, 0, 0.5], ["Sn", "2d", "1/3", "2/3", 0.5]], "relaxed_in": "r²SCAN", "starting_structure": "a guess, made by putting other elements into a known structure and scaling its cell"}, "values": {"sites": {"Sn": {"isomer_shift_mm_per_s": 1.94, "quadrupole_splitting_mm_per_s": 1.5, "Vzz_1e21_V_per_m2": -18.0, "asymmetry": 0, "Vzz_axis": "along c", "contact_hyperfine_field_T": null}}}, "ground_state": {"method": "r²SCAN", "program": "dft", "energy_above_hull_meV_per_atom": 51, "magnetic_order": "antiferromagnetic"}, "notes_on_the_results": {"notes": ["At Sn the calculation gives a contact hyperfine field of zero.", "By Löwdin's projections, Sn's valence shell holds 1.31 s and 2.94 p electrons, of which the p orbital along the axis of Vzz holds 1.12 electrons, and the two across it 0.91 each on average. These counts move charge from anions to cations, so they compare only between sites with like neighbours, and to about 0.03 electron. In our tests such counts followed large changes of a gradient, but not always those of about 10%. In a few test crystals an s electron was worth about +3.6 mm/s of shift, and a p electron −0.4."]}, "run_times": {"this_property": ["r²SCAN single point with electric field gradients, 2 runs (18 atoms, spin-polarised): 74 s (294 k-points) and 77 s (448 k-points) on 16 vCPUs (AMD EPYC).", "r²SCAN single point (18 atoms, 294 k-points, spin-polarised): 62 s on 16 vCPUs (AMD EPYC).", "Together these used 57 vCPU-minutes."]}}